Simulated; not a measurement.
{"formula": "Mn3Al2Si3O12", "space_group": "Ia-3d", "property": "the elastic constants, and the bulk, shear and Young's moduli, in HSE06", "method": {"name": "small strains in HSE06, starting from the crystal as relaxed in HSE06", "program": "dft", "run_in": "HSE06", "as_run": ["The DFT code strained the relaxed crystal in HSE06. Its stresses aren't corrected for its coarse k-mesh, since we make no such correction for a magnetic insulator."], "in_general": "The crystal is relaxed in HSE06, with D3 dispersion if its ground state is in HSE06+D3 or has layers, chains or molecules, and strained slightly along each independent direction, in its magnetic order. Each cell's atoms are relaxed on a coarse k-mesh, and r²SCAN's change of stress on a fine one corrects for that, except in magnetic, correlated or nearly gapless insulators. The moduli are Hill's means at 0 K. The DFT code relaxes the crystal and each strained cell's atoms, and gives the stresses. Our own scripts combine them and fit the constants."}, "notes": ["The DFT code strained the relaxed crystal in HSE06. Its stresses aren't corrected for its coarse k-mesh, since we make no such correction for a magnetic insulator."], "values": {"bulk_modulus_in_HSE06_in_GPa": 176, "shear_modulus_in_HSE06_in_GPa": 93, "Young's_modulus_in_HSE06_in_GPa": 237}, "structure": {"cell": {"a": 11.613}, "sites": [["Mn", "24c", 0.125, 0, 0.25], ["Al", "16a", 0, 0, 0], ["Si", "24d", 0.375, 0, 0.25], ["O", "96h", 0.0349, 0.0473, 0.6523]], "relaxed_in": "HSE06", "starting_structure": "a measured one from the Crystallography Open Database"}, "notes_on_the_results": {"notes": ["Elastic constants in GPa (atoms relaxed under strains of about 1%, averaged over magnetic domains): C₁₁ = 303, C₁₂ = 112, C₄₄ = 91.7.", "A polycrystal, by Hill's mean: bulk modulus 176 GPa, shear modulus 93.1 GPa, Young's modulus 237 GPa, Poisson's ratio 0.28."]}, "run_times": {"this_calculation": ["HSE06 relaxation in a fixed cell for the elastic constants, 5 runs (80 atoms, 4 k-points, spin-polarised): from 77 s to 2.1 min (both of those: 5 steps) on 32 vCPUs, summing to 7.4 min."]}}